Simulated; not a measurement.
{"formula": "C4H14Li2O12P4", "space_group": "C2/c", "property": "phonon spectrum", "method": {"name": "harmonic phonons by finite displacements in r²SCAN+rVV10", "program": "Our DFT code for the forces and phonopy 4.13 for the interpolation, with our own scripts for the force constants and sums", "known_error": "In our tests of r²SCAN, 11 of 136 crystals with a measured structure had an imaginary mode, and in 7 crystals whose lowest mode was at 20i to 73i cm⁻¹, VASP's lay within 9 cm⁻¹ of it."}, "notes": ["The force constants are from frozen waves at 6 distinct wavevectors, on a superlattice that is at least 9 Å across.", "The LO–TO splitting is from Born charges and ε∞ found by perturbation theory in our DFT code with r²SCAN.", "The optical frequencies at Γ are without the shift of the longitudinal modes.", "The zone's boundary is listed only where a wave doubles the cell.", "The dispersion's lines are in the reciprocal axes of the conventional cell, and run from Γ up to the wave that doubles the primitive cell. A point with * is interpolated, which is least sure for the lowest branches, and can make a real mode imaginary. At ζ = 0 the longitudinal modes have their shift for that direction. On a superlattice under 10 Å across, a low mode with * can be off by half or more, as one was in our test of HfVGe. Only the lowest and the highest modes are listed, and … stands for the rest.", "A negative frequency is an imaginary one.", "Wavevectors q are in the reciprocal axes of the conventional cell.", "The remaining notes are on the crystal's structure and ground state.", "Another structure of this formula may hold other molecules, as an isomer does, and then isn't a form of the same compound.", "The gap in r²SCAN+rVV10 is typically 20 to 30% too narrow, by our tests."], "caution": "Some of these results are doubtful; see the notes after them.", "values": {"has_imaginary_modes": true, "most_imaginary_frequency_cm-1": -567, "most_imaginary_at": "q = (1/2, 1/2, 1/2)", "highest_frequency_cm-1": 3415, "optical_frequencies_at_gamma_cm-1": [-358, -259, 68, 71, 76, 82, 85, 104, 116, 124, 140, 149, 151, 156, 169, 180, 183, 193, 211, 267, 271, 272, 287, 298, 320, 348, 352, 392, 396, 396, 420, 431, 432, 445, 469, 476, 482, 498, 500, 516, 523, 523, 535, 575, 597, 599, 602, 651, 655, 657, 689, 734, 750, 770, 773, 801, 807, 896, 899, 904, 916, 930, 931, 1027, 1028, 1030, 1034, 1045, 1061, 1081, 1090, 1092, 1107, 1129, 1135, 1159, 1206, 1214, 1219, 1234, 1265, 1273, 1291, 1297, 1300, 1344, 1344, 1370, 1376, 1433, 1436, 1438, 1440, 3039, 3041, 3052, 3054, 3092, 3094, 3108, 3110, 3357, 3360, 3361, 3364], "highest_longitudinal_frequency_at_gamma_cm-1": 3414, "frequencies_at_zone_boundary_cm-1": {"q = (1/2, 1/2, 1/2)": [-567, -499, 54, 75, 76, 79, 93, 106, 119, 120, 136, 138, 143, 148, 156, 158, 160, 179, 189, 200, 201, 230, 259, 271, 274, 288, 305, 329, 342, 347, 384, 398, 422, 423, 433, 438, 440, 455, 469, 477, 490, 493, 495, 499, 531, 562, 590, 591, 631, 640, 645, 669, 670, 686, 722, 726, 769, 772, 795, 802, 891, 894, 906, 919, 951, 964, 1031, 1033, 1062, 1066, 1068, 1074, 1074, 1082, 1092, 1118, 1126, 1138, 1165, 1170, 1206, 1218, 1229, 1242, 1274, 1280, 1298, 1302, 1332, 1339, 1388, 1389, 1433, 1433, 1436, 1436, 3041, 3041, 3054, 3054, 3092, 3092, 3108, 3108, 3386, 3388, 3399, 3403], "q = (1, 0, 1/2)": [-539, -539, 74, 74, 95, 95, 109, 109, 117, 117, 131, 131, 151, 151, 155, 155, 162, 162, 191, 191, 213, 213, 269, 269, 277, 277, 318, 318, 344, 344, 381, 381, 429, 429, 434, 434, 453, 453, 476, 476, 482, 482, 497, 497, 549, 549, 596, 596, 628, 628, 657, 657, 678, 678, 724, 724, 770, 770, 799, 799, 892, 892, 911, 911, 957, 957, 1031, 1031, 1066, 1066, 1070, 1070, 1078, 1078, 1098, 1098, 1136, 1136, 1171, 1171, 1209, 1209, 1238, 1238, 1278, 1278, 1302, 1302, 1334, 1334, 1388, 1388, 1432, 1432, 1437, 1437, 3041, 3041, 3054, 3054, 3092, 3092, 3108, 3108, 3386, 3386, 3403, 3403], "q = (0, 0, 1/2)": [-526, -526, 67, 67, 71, 71, 109, 109, 115, 115, 130, 130, 152, 152, 158, 158, 167, 167, 178, 178, 222, 222, 265, 265, 283, 283, 323, 323, 347, 347, 393, 393, 418, 418, 428, 428, 453, 453, 468, 468, 497, 497, 499, 499, 546, 546, 595, 595, 629, 629, 655, 655, 682, 682, 725, 725, 770, 770, 799, 799, 892, 892, 913, 913, 960, 960, 1032, 1032, 1064, 1064, 1067, 1067, 1081, 1081, 1105, 1105, 1130, 1130, 1170, 1170, 1214, 1214, 1232, 1232, 1277, 1277, 1300, 1300, 1334, 1334, 1389, 1389, 1432, 1432, 1437, 1437, 3041, 3041, 3054, 3054, 3092, 3092, 3108, 3108, 3388, 3388, 3400, 3400], "q = (1, 0, 0)": [-517, 21, 37, 48, 58, 63, 76, 93, 98, 118, 121, 124, 131, 154, 163, 163, 176, 179, 180, 187, 190, 239, 265, 275, 292, 302, 310, 331, 342, 349, 387, 399, 403, 416, 430, 455, 470, 477, 480, 485, 494, 501, 501, 522, 523, 587, 594, 596, 614, 622, 644, 659, 677, 731, 757, 772, 774, 791, 806, 865, 898, 903, 908, 913, 932, 938, 1025, 1030, 1032, 1044, 1050, 1052, 1079, 1094, 1096, 1099, 1129, 1131, 1170, 1196, 1196, 1240, 1241, 1269, 1296, 1299, 1308, 1311, 1334, 1356, 1375, 1433, 1436, 1437, 1439, 1484, 3039, 3041, 3052, 3054, 3092, 3094, 3108, 3110, 3359, 3362, 3362, 3363], "q = (1/2, 1/2, 0)": [-351, 33, 43, 50, 66, 67, 87, 88, 97, 104, 116, 126, 131, 140, 150, 153, 173, 176, 183, 186, 196, 240, 267, 273, 279, 284, 306, 325, 348, 353, 384, 394, 404, 422, 428, 436, 447, 461, 487, 488, 498, 502, 508, 526, 535, 560, 585, 598, 604, 622, 654, 660, 671, 684, 743, 756, 772, 776, 805, 805, 897, 898, 915, 916, 932, 934, 1027, 1030, 1032, 1035, 1048, 1052, 1080, 1091, 1096, 1101, 1132, 1132, 1182, 1197, 1208, 1227, 1243, 1276, 1291, 1294, 1299, 1317, 1341, 1346, 1376, 1381, 1434, 1434, 1441, 1441, 3040, 3040, 3053, 3053, 3092, 3093, 3109, 3109, 3358, 3361, 3362, 3363]}, "dispersion_cm-1": {"(ζ, 0, 0)": {"ζ = 0": [-358, 0, 0, 0, 68, 71, 76, 81, 82, 104, 116, 124, 140, 145, 149, 156, 165, "…", 3110, 3360, 3361, 3362, 3364], "ζ = 1/2*": [-443, 25, 33, 47, 67, 69, 76, 88, 98, 109, 110, 123, 135, 139, 155, "…", 3110, 3359, 3362, 3362, 3363], "ζ = 1": [-517, 21, 37, 48, 58, 63, 76, 93, 98, 118, 121, 124, 131, 154, 163, "…", 3110, 3359, 3362, 3362, 3363]}, "(0, ζ, 0)": {"ζ = 0": [-358, -259, 0, 0, 0, 69, 71, 76, 82, 85, 104, 116, 129, 140, 149, 151, 156, "…", 3110, 3357, 3361, 3361, 3364], "ζ = 1/2*": [-417, -3, 38, 53, 61, 67, 79, 94, 98, 106, 114, 124, 137, 142, 148, "…", 3093, 3093, 3109, 3109, 3358, 3361, 3361, 3363], "ζ = 1": [-517, 21, 37, 48, 58, 63, 76, 93, 98, 118, 121, 124, 131, 154, 163, "…", 3110, 3359, 3362, 3362, 3363]}, "(0, 0, ζ)": {"ζ = 0": [-358, -129, 0, 0, 0, 68, 71, 82, 85, 95, 104, 116, 124, 140, 149, 155, 156, "…", 3110, 3360, 3361, 3364, 3398], "ζ = 1/4*": [-471, -358, 43, 44, 77, 83, 87, 93, 101, 115, 130, 133, 133, 139, 143, "…", 3110, 3371, 3379, 3380, 3402], "ζ = 11/24*": [-531, -515, 64, 67, 71, 73, 107, 111, 114, 114, 128, 134, 147, 153, 155, 159, "…", 3108, 3386, 3389, 3398, 3401], "ζ = 1/2": [-526, -526, 67, 67, 71, 71, 109, 109, 115, 115, 130, 130, 152, 152, 158, 158, 167, 167, 178, 178, 222, 222, 265, 265, 283, 283, 323, 323, 347, 347, "…", 3054, 3054, 3092, 3092, 3108, 3108, 3388, 3388, 3400, 3400]}}, "density_of_states": {"bin_width_cm-1": 200, "percent_of_modes": [17, 10, 15, 10, 7, 13, 11, 4, 0, 0, 0, 0, 0, 0, 0, 7, 3, 0], "percent_imaginary": 1.7}, "mean_frequency_cm-1": null, "zero_point_energy_meV_per_atom": null, "vibrational_entropy_J_per_K_mol_atoms": null, "isochoric_heat_capacity_J_per_K_mol_atoms": null}, "structure": {"cell": {"a": 16.465, "b": 8.95, "c": 4.763, "beta": 107.18}, "sites": [["Li", "4e", 0, 0.0046, 0.25], ["H", "4e", 0, 0.6451, 0.25], ["H", "8f", 0.1134, 0.3475, 0.4699], ["H", "8f", 0.2017, 0.132, 0.7775], ["H", "8f", 0.246, 0.1013, 0.1584], ["C", "8f", 0.2186, 0.1862, 0.9927], ["P", "8f", 0.1207, 0.2448, 0.0499], ["O", "8f", 0.0664, 0.113, 0.0712], ["O", "8f", 0.076, 0.3512, 0.7956], ["O", "8f", 0.1517, 0.3341, 0.3478]], "relaxed_in": "r²SCAN+rVV10", "starting_structure": "a measured one from the Crystallography Open Database"}, "ground_state": {"method": "r²SCAN+rVV10", "program": "our DFT code", "energy_above_hull_meV_per_atom": 44, "magnetic_order": "none"}, "notes_on_the_results": {"notes": ["There are imaginary modes at 6 of the 6 wavevectors that were calculated. The lowest calculated mode is 567i cm⁻¹ at q = (1/2, 1/2, 1/2). It has 71% of its kinetic energy on H and 18% on P. H moves furthest. So the crystal would distort at 0 K, unless zero-point motion prevents it. Heat can make such a structure stable, which harmonic phonons can't show.", "The sums over the modes don't count as values, since they need every mode to be real. With every imaginary mode, which is 1.7% of all, taken as a real one of the same size, the sums over the zone give a mean frequency of 956 cm⁻¹, a zero-point energy of 177.7 meV per atom, and at 298 K an entropy of 11.0 and a heat capacity of 11.2 J/(K·mol of atoms). The lowest gap in the spectrum runs from 332 to 340 cm⁻¹.", "The remaining notes are on the crystal's structure and ground state.", "The crystal's relaxation moved far from the starting structure.", "Its cell's c ends 12% shorter than in the measured structure from which it began, which is beyond the usual error.", "Another structure of this formula, in space group C2/c too but with its atoms arranged differently, lies 16 meV per atom below the crystal."]}, "run_times": {"this_property": ["Our DFT code, r²SCAN+rVV10 single point, 252 runs: from 8 s (36 atoms, 64 k-points) to 35 s (72 atoms, 32 k-points) on 16 vCPUs, summing to 97 min.", "Our DFT code, r²SCAN DFPT permittivity and Born charges with their ground state (36 atoms, 40 k-points, further k-points of its own for the field's response): 17 s on 16 vCPUs (AMD EPYC).", "phonopy, phonon spectrum and thermal properties from given force constants (36 atoms): 20 s on 4 vCPUs (AMD EPYC).", "phonopy, phonon density of states from given force constants (36 atoms): 8 s on 4 vCPUs (AMD EPYC).", "phonopy, phonon dispersion from given force constants (36 atoms): 2 s on 4 vCPUs (AMD EPYC).", "Together these used 26 vCPU-hours."]}}